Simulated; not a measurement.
{"formula": "UZr2Se6", "space_group": "P-31m", "property": "magnetic ordering temperature, exchange couplings and magnons", "method": {"name": "r²SCAN linear response, with a classical Monte Carlo", "program": "The DFT code and UppASD 6.0.2", "known_error": "Our tests had too few crystals with such spins to give its error."}, "notes": ["These values belong to the calculated collinear order, which may well not be the real one, and another order would have others.", "The spins are turned slightly, with all the electrons free to relax, and the energy is mapped on E = −Σ J e·e over pairs of unit vectors, so a positive J favours parallel spins.", "The response is on a k-mesh of 64 points, with 192 empty bands and a smearing of 0.05 eV.", "The Curie–Weiss temperature is much rougher than an ordering temperature, and can have the wrong sign where couplings compete.", "With the same couplings, quantum spins S would have mean-field and Curie–Weiss temperatures (S + 1)/S times as large as these classical ones.", "The remaining notes are on the crystal's structure and ground state.", "A partly filled 5f shell has several states in r²SCAN, and a calculation can end in one that is up to 0.1 eV per atom above the lowest, with another gap and another ranking of the magnetic orders.", "The ground state's moments on uranium are the spins alone, without the orbital moments that spin–orbit coupling brings. The real moments on uranium, and their order, may be quite different, or they may vanish.", "r²SCAN puts the filled 5f levels of uranium too high and the empty ones too low, so the real gap may be much wider than r²SCAN's.", "r²SCAN+rVV10 can choose the wrong magnetic order, or give one to a crystal that really has none."], "caution": "Some of these results are doubtful; see the notes after them.", "structure": {"cell": {"a": 6.794, "c": 6.157}, "sites": [["U", "1a", 0, 0, 0], ["Zr", "2c", "1/3", "2/3", 0], ["Se", "6k", 0.3464, 0, 0.2503]], "relaxed_in": "r²SCAN+rVV10", "starting_structure": "a calculated one from the Alexandria database"}, "values": {"neel_temperature_K": null}, "ground_state": {"method": "r²SCAN+rVV10", "program": "dft", "energy_above_hull_meV_per_atom": 35, "magnetic_order": "antiferromagnetic"}, "notes_on_the_results": {"notes": ["Because of the f moments of U, none of the figures below is given as a value.", "In this calculation it is an insulator, with a gap of 0.32 eV. That is judged on a k-mesh, between whose points so narrow a gap may close. Its spins are U 1.99 μB, with what they induce around them. Spin–orbit coupling is left out, and the functional describes the f moments of U badly, so what follows may be far from the truth.", "The chief couplings in meV, each with the first atom's number of such neighbours and how their spins lie: U–U −0.06 (2 at 6.16 Å, parallel), −1.14 (2 at 6.79 Å, opposed), −0.58 (4 at 6.79 Å, half opposed), −0.40 (2 at 9.17 Å, opposed), −0.24 (4 at 9.17 Å, half opposed), 0.00 (6 at 9.17 Å, 67% opposed), +0.22 (2 at 11.77 Å, parallel), +0.16 (2 at 11.77 Å, opposed), +0.10 (2 at 11.77 Å, opposed).", "All of one atom's couplings add up to: U +3.00 meV. In such a sum each counts as positive where it favours this order. The model fades them out between 7 and 14 Å, and each sum is of the faded ones, though the chief couplings are given whole. Pairs that the crystal's symmetry relates have different couplings in this order, which no Heisenberg model on a rigid lattice would give. One cause may be that the order strains the cell, so that the pairs' lengths differ from those listed by up to 0.04 Å. The couplings are therefore averaged, and then add up to: U +1.79 meV. In the model, parallel spins lie 3.8 meV per spin above this order, with the structure held.", "Cooled in UppASD, the model ends in a spiral or canted state, 1.0 meV per spin below this order. That gain is 53.2% of the cooled state's energy. In that state the U–U pairs at 6.79 Å that are parallel in this order have a mean cosine of −0.50, and the U–U pairs at 6.79 Å that are opposed in this order have a mean cosine of −0.50. That is for the averaged couplings. With those that were calculated, a small turn lowers this order's energy markedly, so a canted state or another order may lie lower.", "In a classical Monte Carlo (UppASD) the cooled state orders at 9.9 K, against 15 K in mean field. That state isn't the collinear order that was calculated. Couplings from small turns may not hold so far from the calculated order, so they suggest only that turning some spins would lower it. The order's stiffness depends on distant couplings, which fade out of the model between 7 and 14 Å, so the Monte Carlo's figure is rough. The Curie–Weiss temperature is −23 K for these classical spins.", "In our tests this response put near neighbours' couplings up to about 4 meV too far in favour of the order that it started from. With couplings as weak as these, that can decide whether the order is stable, and raise its temperature and its magnons' energies and speeds.", "The remaining notes are on the crystal's structure and ground state.", "A distortion to a lower symmetry strains the crystal by up to 0.4% and shifts atoms by up to 0.03 Å, which is averaged out in the structure that is given.", "The ground state's band edges weren't searched for again with spin–orbit coupling, so its gap with that may be too wide."]}, "run_times": {"this_property": ["r²SCAN single point (18 atoms, 32 k-points, spin-polarised, light settings): 23 s on 16 vCPUs (Intel Xeon).", "r²SCAN single point with exchange couplings (18 atoms, 64 k-points, spin-polarised): 15 min on 32 vCPUs (AMD EPYC).", "UppASD, classical Heisenberg Monte Carlo temperature scan with the model's ground state (2 spins and 46 couplings per cell, supercells of some thousands of spins): 39 s on 16 vCPUs (AMD EPYC).", "Together these used 8.1 vCPU-hours."]}}